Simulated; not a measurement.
{"material": "amorphous SiO₂/largely crystalline HfO₂ with an oxide layer of 50% Sr and 50% V", "family": "dipole layers between amorphous silica and largely crystalline hafnia", "design": {"dopant": "V", "codopant": "Sr", "share": 50}, "added_cations_1e14_per_cm2": {"Sr": 3.63, "V": 3.63}, "method": "Learned potentials made this structure. NEP89 quenched the two films, and PET-MAD relaxed them, and then, with every mass set to 25 u, melted the middle of the stack at 5000 K, held it at 3200 K for 4.5 ps, cooled it to 1400 K in 9 ps and then to 100 K, and relaxed it. r²SCAN at 500 eV (PAW, Γ point, dipole correction) then relaxed it for up to 12 steps, towards 0.12 eV/Å. Atoms tagged 0 stayed where the potentials put them, and those tagged 2 moved as one body. The undoped stacks' and crystalline oxides' values were calculated beforehand in the DFT code, with the same PAW files. A threshold shift is the vacuum step of a blank, which is the same stack with a layer of HfO₂, less this stack's.", "check_against_measurements": "This method missed its check: for six elements, differences between mean shifts were 0.32 V off, where 0.25 was allowed and predicting no change gives 0.44. That supports a large change's direction, and not its size. The other quantities are unchecked. Measured with Sr alone, in other stacks: the most negative of five caps of unknown dose (Kirsch et al., Applied Physics Letters, 2008), whose shifts were 0.25 to 0.6 V in size (Sivasubramani et al., VLSI Symposium 2007). No measured shift was compared for V.", "limits": "There is no silicon channel, gate metal or fixed charge, and the layer was put at the interface by hand. The potentials have no explicit long-range electrostatics. PET-MAD's energies favour large dipoles more than r²SCAN's do, so it probably exaggerates differences between layers. The slab's free faces can set its gap. The melt's height is fixed by an assumed volume for each oxide, which the added thickness mostly repeats.", "note": "This is one small glass. Its step scatters from glass to glass by 0.6 to 1.2 V, depending on the layer, so only the mean of many is a prediction. A state's shares are as the DFT code divides it among the atoms, and another division would give other shares.", "zero_of_the_shifts": "The blank only adds HfO₂ to HfO₂, which should shift nothing, yet its vacuum step lies 0.26 ± 0.05 V from that of the stack with no layer, for an unknown cause. So the zero of these shifts is unsure by about that much, and those from the blank were mostly more negative than the measured ones.", "threshold_shift_of_all_cells_V": {"mean": -0.648, "standard_error": 0.08, "cells": 126, "mean_from_the_stack_with_no_layer": -0.387}, "r2SCAN": {"vacuum_step_hafnia_less_silica_eV": -2.21, "slab_gap_eV": 1.333, "highest_filled_state_shares": {"O": 0.94, "Si": 0.05, "Hf": 0.0, "Sr": 0.01, "V": 0.0}, "lowest_empty_state_shares": {"O": 0.23, "Si": 0.0, "Hf": 0.04, "Sr": 0.0, "V": 0.72}, "threshold_shift_V": 0.352, "largest_force_left_eV_per_angstrom": 0.105, "dopants": {"Sr": {"effective_coordination_number": 4.77, "oxygen_bond_angstrom": 2.491, "share_of_its_oxygens_on_Si": 0.71, "share_of_its_oxygens_on_Hf": 0.29}, "V": {"effective_coordination_number": 3.83, "oxygen_bond_angstrom": 1.718, "share_of_its_oxygens_on_Si": 0.12, "share_of_its_oxygens_on_Hf": 0.76}}, "Si_O_Si_bridges": 41, "oxygens_on_one_Si": 14, "O_O_bonds": 0}, "structure_from_the_learned_potentials": {"cell_angstrom": [10.5, 10.5, 30.0], "elements": "O O Si O Si O O O O O Si Si O O O O O O O Si O O Si O O O O O Si O O O O Si O Si O Si O O Si O O O Si O O O Si O Si Si Si Si Si O O O O O O O O O Si Si Si Si O Si O Si Hf O O O Hf Hf O O O O O O Hf Hf O O O O O O O O O O O O O O O Hf Hf O O Hf Hf O O Hf Hf O O O Hf O O Hf Hf Hf O Hf O O O O O Hf O O Hf Hf O Hf O O O O Hf Hf O O Hf Hf Sr V O O O O V O Sr Sr O V O O O V Sr O O O O O", "tags": "0001001101111000001110110011010100000101011001001011111111001111100000001122122121212221211112212222221121111222212211221121211222112111121211121111111111111111111111", "positions_angstrom": [[3.497, 2.172, 6.485], [4.709, 10.22, 8.812], [0.591, 2.062, 8.847], [7.558, 2.644, 9.233], [2.102, 1.363, 6.496], [1.678, 7.81, 5.388], [0.984, 2.184, 10.409], [1.715, 4.768, 11.635], [9.574, 1.588, 8.504], [8.624, 0.852, 10.854], [6.972, 3.959, 9.88], [9.255, 5.189, 11.616], [5.838, 3.38, 10.894], [1.025, 2.388, 5.83], [9.637, 4.157, 6.578], [4.038, 8.484, 6.04], [7.383, 0.137, 8.454], [5.687, 0.768, 6.645], [4.213, 8.649, 10.834], [3.359, 4.754, 11.619], [9.977, 6.312, 10.664], [10.448, 8.305, 9.12], [4.634, 2.417, 10.333], [7.821, 4.886, 10.882], [1.365, 6.654, 7.768], [8.922, 6.267, 8.199], [8.016, 7.962, 9.976], [2.176, 7.618, 10.058], [2.509, 8.99, 6.146], [8.425, 9.205, 12.291], [2.26, 10.498, 5.62], [4.46, 0.96, 11.037], [4.19, 7.248, 8.416], [8.236, 1.189, 9.322], [9.948, 6.637, 5.853], [6.011, 10.142, 7.787], [7.526, 5.428, 6.159], [3.771, 7.333, 10.002], [5.747, 3.474, 6.56], [3.401, 3.321, 10.792], [4.978, 2.168, 7.1], [9.035, 5.82, 13.049], [9.918, 3.725, 11.645], [4.911, 2.234, 8.743], [9.001, 5.64, 6.707], [6.443, 7.348, 12.027], [5.216, 6.1, 6.52], [1.629, 1.094, 8.044], [0.977, 3.286, 11.62], [0.963, 3.523, 8.207], [4.926, 10.03, 10.42], [9.312, 7.2, 9.456], [7.084, 8.034, 15.834], [2.043, 9.093, 15.385], [7.262, 8.469, 11.34], [4.024, 5.901, 10.654], [6.445, 9.791, 10.829], [1.432, 2.57, 13.0], [6.573, 4.87, 8.613], [2.074, 9.091, 7.698], [7.156, 0.932, 13.184], [4.268, 6.781, 17.306], [9.801, 0.649, 13.324], [1.72, 10.49, 14.65], [8.434, 0.391, 12.441], [6.244, 4.941, 7.006], [4.938, 7.596, 7.048], [1.471, 7.997, 8.694], [6.199, 8.6, 7.32], [1.042, 6.544, 6.169], [1.518, 5.007, 5.885], [0.704, 3.779, 6.605], [9.615, 9.164, 20.45], [2.697, 1.12, 19.828], [6.224, 6.382, 22.797], [9.724, 3.859, 22.607], [6.057, 3.819, 20.488], [7.974, 5.267, 23.089], [7.97, 9.146, 24.543], [6.197, 10.109, 18.799], [6.224, 3.858, 22.606], [7.921, 4.689, 20.882], [2.723, 6.382, 22.799], [8.063, 7.742, 20.154], [4.473, 5.268, 23.089], [0.972, 0.019, 23.075], [7.977, 6.707, 24.609], [1.898, 5.875, 18.264], [9.723, 1.139, 22.789], [8.666, 8.62, 15.587], [7.978, 10.389, 20.825], [6.075, 5.194, 18.97], [4.414, 5.004, 20.947], [4.471, 9.147, 24.547], [4.474, 6.706, 24.612], [0.791, 2.553, 20.917], [6.221, 9.11, 22.594], [4.472, 3.893, 24.558], [9.724, 6.385, 22.787], [4.471, 1.451, 24.604], [9.724, 9.113, 22.592], [6.224, 7.857, 24.18], [4.026, 6.009, 19.113], [4.551, 10.067, 20.952], [2.723, 9.108, 22.593], [9.84, 3.796, 20.5], [4.608, 1.018, 19.25], [4.6, 2.366, 20.871], [7.789, 1.669, 16.8], [0.972, 5.267, 23.088], [9.724, 7.855, 24.174], [0.974, 3.893, 24.56], [0.973, 1.451, 24.606], [0.855, 10.112, 20.968], [2.723, 7.856, 24.18], [2.722, 1.134, 22.788], [1.188, 5.108, 20.897], [0.613, 1.641, 14.469], [9.723, 2.601, 24.187], [6.223, 2.6, 24.186], [9.212, 9.814, 18.402], [7.899, 6.066, 18.614], [7.972, 3.893, 24.562], [6.387, 2.226, 19.234], [2.722, 3.858, 22.604], [9.866, 5.493, 19.304], [9.623, 7.15, 17.499], [4.472, 0.018, 23.074], [0.968, 6.706, 24.61], [6.223, 1.134, 22.791], [4.882, 8.652, 17.48], [2.654, 3.003, 20.633], [7.973, 1.451, 24.608], [2.641, 9.361, 20.342], [7.056, 7.516, 17.428], [1.751, 7.785, 14.505], [5.21, 7.675, 19.535], [0.972, 9.146, 24.546], [7.905, 1.05, 18.686], [7.973, 0.021, 23.074], [3.551, 9.663, 18.574], [8.247, 4.603, 17.23], [6.364, 8.917, 20.475], [2.723, 2.6, 24.184], [6.552, 5.312, 13.149], [3.143, 2.94, 17.066], [9.719, 2.929, 15.309], [3.178, 3.748, 18.761], [7.043, 3.501, 15.006], [6.176, 9.385, 16.012], [9.705, 8.695, 17.042], [2.718, 7.278, 20.152], [5.864, 1.167, 15.046], [3.752, 6.34, 14.954], [3.535, 9.003, 15.968], [8.244, 3.268, 16.103], [3.778, 4.031, 16.046], [9.104, 2.387, 19.357], [1.761, 2.316, 16.307], [1.02, 6.328, 19.556], [10.235, 7.851, 13.203], [4.064, 4.888, 13.032], [4.33, 1.644, 17.279], [0.8, 9.091, 16.58], [0.455, 7.988, 19.56], [6.428, 6.94, 14.921]]}, "structure_after_r2SCAN": {"cell_angstrom": [10.5, 10.5, 30.0], "elements": "O O Si O Si O O O O O Si Si O O O O O O O Si O O Si O O O O O Si O O O O Si O Si O Si O O Si O O O Si O O O Si O Si Si Si Si Si O O O O O O O O O Si Si Si Si O Si O Si Hf O O O Hf Hf O O O O O O Hf Hf O O O O O O O O O O O O O O O Hf Hf O O Hf Hf O O Hf Hf O O O Hf O O Hf Hf Hf O Hf O O O O O Hf O O Hf Hf O Hf O O O O Hf Hf O O Hf Hf Sr V O O O O V O Sr Sr O V O O O V Sr O O O O O", "tags": "0001001101111000001110110011010100000101011001001011111111001111100000001122122121212221211112212222221121111222212211221121211222112111121211121111111111111111111111", "positions_angstrom": [[3.497, 2.172, 6.485], [4.709, 10.22, 8.812], [0.591, 2.062, 8.847], [7.556, 2.638, 9.239], [2.102, 1.363, 6.496], [1.678, 7.81, 5.388], [0.94, 2.163, 10.423], [1.682, 4.688, 11.665], [9.574, 1.588, 8.504], [8.566, 0.807, 10.851], [6.956, 3.952, 9.874], [9.242, 5.176, 11.599], [5.819, 3.374, 10.891], [1.025, 2.388, 5.83], [9.637, 4.157, 6.578], [4.038, 8.484, 6.04], [7.383, 0.137, 8.454], [5.687, 0.768, 6.645], [4.157, 8.654, 10.832], [3.32, 4.685, 11.572], [10.02, 6.224, 10.586], [10.448, 8.305, 9.12], [4.629, 2.398, 10.32], [7.816, 4.87, 10.864], [1.365, 6.654, 7.768], [8.922, 6.267, 8.199], [8.043, 7.898, 10.014], [2.153, 7.608, 10.069], [2.509, 8.99, 6.146], [8.36, 9.125, 12.297], [2.26, 10.498, 5.62], [4.477, 0.944, 11.04], [4.19, 7.248, 8.416], [8.236, 1.189, 9.322], [9.948, 6.637, 5.853], [6.011, 10.142, 7.787], [7.526, 5.428, 6.159], [3.758, 7.317, 10.0], [5.747, 3.474, 6.56], [3.368, 3.286, 10.708], [4.978, 2.168, 7.1], [9.041, 5.926, 12.968], [9.868, 3.697, 11.708], [4.911, 2.234, 8.743], [9.001, 5.64, 6.707], [6.338, 7.267, 11.958], [5.216, 6.1, 6.52], [1.629, 1.094, 8.044], [0.912, 3.221, 11.672], [0.963, 3.523, 8.207], [4.915, 10.008, 10.412], [9.327, 7.173, 9.439], [6.69, 7.805, 15.824], [1.704, 8.815, 15.328], [7.217, 8.382, 11.34], [3.955, 5.878, 10.649], [6.423, 9.708, 10.8], [1.352, 2.477, 13.041], [6.573, 4.87, 8.613], [2.074, 9.091, 7.698], [7.004, 0.805, 13.139], [3.834, 6.424, 17.26], [9.671, 0.614, 13.264], [1.409, 10.271, 14.7], [8.312, 0.308, 12.417], [6.244, 4.941, 7.006], [4.938, 7.596, 7.048], [1.471, 7.997, 8.694], [6.199, 8.6, 7.32], [1.042, 6.544, 6.169], [1.518, 5.007, 5.885], [0.704, 3.779, 6.605], [9.202, 8.774, 20.369], [2.253, 0.852, 19.662], [5.784, 5.919, 22.736], [9.284, 3.396, 22.546], [5.634, 3.405, 20.423], [7.534, 4.804, 23.028], [7.53, 8.683, 24.482], [5.778, 9.702, 18.769], [5.784, 3.395, 22.544], [7.486, 4.25, 20.859], [2.284, 5.919, 22.737], [7.647, 7.347, 20.091], [4.034, 4.805, 23.028], [0.532, -0.444, 23.014], [7.537, 6.244, 24.548], [1.42, 5.451, 18.162], [9.283, 0.676, 22.728], [8.25, 8.432, 15.647], [7.553, 9.954, 20.788], [5.669, 4.807, 18.921], [3.976, 4.575, 20.892], [4.031, 8.684, 24.486], [4.034, 6.244, 24.551], [0.39, 2.202, 20.844], [5.781, 8.647, 22.532], [4.032, 3.43, 24.497], [9.284, 5.922, 22.726], [4.032, 0.988, 24.542], [9.284, 8.65, 22.53], [5.785, 7.394, 24.118], [3.631, 5.598, 19.03], [4.089, 9.649, 20.902], [2.284, 8.645, 22.532], [9.401, 3.379, 20.43], [4.159, 0.613, 19.24], [4.156, 1.967, 20.846], [7.403, 1.367, 16.744], [0.533, 4.804, 23.027], [9.284, 7.392, 24.113], [0.534, 3.43, 24.499], [0.533, 0.988, 24.544], [0.45, 9.692, 20.906], [2.284, 7.393, 24.119], [2.283, 0.671, 22.726], [0.781, 4.71, 20.815], [0.451, 1.508, 14.464], [9.284, 2.138, 24.126], [5.783, 2.137, 24.124], [8.836, 9.456, 18.353], [7.46, 5.742, 18.553], [7.532, 3.43, 24.5], [5.958, 1.805, 19.208], [2.282, 3.395, 22.543], [9.412, 5.124, 19.277], [9.176, 6.796, 17.432], [4.032, -0.445, 23.012], [0.529, 6.243, 24.548], [5.783, 0.672, 22.73], [4.472, 8.3, 17.446], [2.25, 2.675, 20.533], [7.533, 0.988, 24.546], [2.201, 8.848, 20.286], [6.606, 7.18, 17.378], [1.519, 7.588, 14.317], [4.799, 7.264, 19.505], [0.532, 8.683, 24.484], [7.458, 0.646, 18.596], [7.533, -0.442, 23.013], [3.117, 9.261, 18.566], [7.876, 4.249, 17.231], [5.941, 8.509, 20.428], [2.283, 2.137, 24.122], [6.513, 5.23, 13.107], [2.981, 2.652, 16.997], [9.49, 2.643, 15.396], [2.919, 3.471, 18.668], [6.858, 3.257, 14.903], [5.784, 9.144, 16.028], [9.362, 8.343, 16.991], [2.301, 6.824, 20.084], [5.599, 0.907, 14.941], [3.459, 6.051, 14.887], [3.172, 8.688, 15.955], [7.953, 2.95, 16.08], [3.742, 3.674, 15.991], [8.654, 1.945, 19.34], [1.558, 2.171, 16.227], [0.572, 5.904, 19.467], [10.456, 7.873, 12.608], [4.051, 4.739, 12.974], [4.017, 1.259, 17.242], [0.478, 8.655, 16.511], [0.061, 7.592, 19.496], [6.033, 6.742, 14.874]]}, "run_times": ["melt and quench of 2 cells with the learned potential PET-MAD, 64 runs (166 atoms): 2,007 to 5,670 s each on 4 vCPUs (AMD EPYC, Intel Xeon).", "r²SCAN relaxation, 128 runs (166 atoms): 115 to 1,144 s each on 16 vCPUs (AMD EPYC, Intel Xeon).", "HSE06 single point, 4 runs (166 atoms): 723 to 1,045 s each on 16 vCPUs (AMD EPYC, Intel Xeon)."]}